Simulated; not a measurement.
{"formula": "MgGa2SnO6", "space_group": "R3", "property": "Bader charges", "method": {"name": "r²SCAN, with Bader's analysis of the density", "program": "our DFT code", "known_error": "In our tests on over 100 crystals, our DFT code's and VASP's mean charges of an element differed by 0.01 e in the median, and by about 0.3 e at most, in perchlorates, where our DFT code's match a calculation with all the electrons."}, "notes": ["A Bader charge is not an oxidation state: in a salt it's usually smaller, and in an alloy it also counts how the atoms share the space.", "Our own script averages the atoms' charges, and gives any maximum of the density on a bond between two like atoms of a non-metal or metalloid to those atoms.", "The values leave out spin–orbit coupling.", "The remaining notes are on the crystal's structure and ground state.", "The gap in r²SCAN is typically 20 to 30% too narrow, by our tests."], "values": {"mean_charges_e": {"Mg": 1.76, "Ga": 1.99, "Sn": 2.55, "O": -1.38}, "mean_basin_volumes_Å3": {"Mg": 4.7, "Ga": 7.3, "Sn": 9.9, "O": 12.5}}, "structure": {"cell": {"a": 5.12, "c": 13.753}, "sites": [["Mg", "3a", 0, 0, 0], ["Ga", "3a", 0, 0, 0.2129], ["Ga", "3a", 0, 0, 0.7105], ["Sn", "3a", 0, 0, 0.5014], ["O", "9b", 0.0378, 0.3553, 0.7733], ["O", "9b", 0.0427, 0.6855, 0.2727]], "relaxed_in": "r²SCAN", "starting_structure": "a calculated one from the Alexandria database"}, "ground_state": {"method": "r²SCAN", "program": "our DFT code", "energy_above_hull_meV_per_atom": 59, "magnetic_order": "none"}, "run_times": {"this_property": ["Our DFT code, r²SCAN single point with Bader charges (10 atoms, 432 k-points): 20 s on 4 vCPUs (AMD EPYC)."]}}